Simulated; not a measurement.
{"formula": "CaLa2Se4", "space_group": "I-42d", "property": "piezoelectric response", "method": {"name": "r²SCAN+rVV10, from the Berry phases and stresses of strained cells, the Born charges and the vibrations at Γ, at 0 K, with the response to a field in r²SCAN", "program": "dft", "known_error": "In our tests of r²SCAN on three crystals like wurtzite, d₃₃ was 2 to 20% from the measured one, and a soft crystal's coefficients, or those whose electrons' and atoms' parts largely cancel, can be much further off."}, "notes": ["The coefficients are the independent ones of one domain, in Voigt's notation, with x along a and y in the plane of a and b. e is for a held strain, and d for a free crystal. Both change sign in the inverted crystal.", "The remaining notes are on the crystal's structure and ground state.", "The gap in r²SCAN+rVV10 is typically 20 to 30% too narrow, by our tests."], "values": {"largest_longitudinal_e_C_per_m2": 0.35, "largest_longitudinal_d_pC_per_N": 6.3, "largest_shear_d_pC_per_N": 12.0, "size_of_hydrostatic_d_pC_per_N": 0.0, "largest_longitudinal_g_mV_m_per_N": 35.0, "largest_thickness_coupling_k2_percent": 0.7, "largest_shear_thickness_coupling_k2_percent": 1.9, "largest_clamped_film_e31f_C_per_m2": 0.42, "largest_harvesting_figure_GPa": 0.92, "e_C_per_m2": {"e14": -0.29, "e36": -0.33}, "d_pC_per_N": {"d14": -10.4, "d36": -12.0}, "elastic_constants_GPa": {"C11": 124, "C12": 28.7, "C13": 34.6, "C33": 114, "C44": 27.9, "C66": 27.9}}, "structure": {"cell": {"a": 8.986, "c": 9.066}, "sites": [["Ca", "4a", 0, 0, 0], ["La", "8d", 0.3713, 0.25, 0.125], ["Se", "16e", 0.073, 0.18, 0.3025]], "relaxed_in": "r²SCAN+rVV10", "starting_structure": "a calculated one, made by putting other elements into a structure from the Materials Project or the Crystallography Open Database and relaxing it with the learned potential PET-OMat"}, "ground_state": {"method": "r²SCAN+rVV10", "program": "dft", "energy_above_hull_meV_per_atom": 6, "magnetic_order": "none"}, "notes_on_the_results": {"notes": ["The longitudinal e is largest in size along (x, y, z) = (0.58, 0.58, 0.58), at −0.35 C/m². Of that, −0.17 comes from the electrons with the atoms held, and −0.18 from the atoms' shifts, which follow the vibration at 133 cm⁻¹ (66% Se and 32% La, by kinetic energy).", "A plate's most nearly longitudinal thickness vibration has a coupling k² of up to 0.7%, with the plate's normal along (x, y, z) = (0.58, 0.58, 0.57). Along it, the static permittivity with the cell held is 20.1, and the stiffness against stretching is 99 GPa. A shear thickness vibration's k² is up to 1.9%, with the normal along (x, y, z) = (0.72, 0.00, 0.69). Its motion is along (x, y, z) = (0.00, 1.00, 0.00), with an e of 0.31 C/m² in size and a stiffness at zero field of 27.9 GPa. The static permittivity along that normal is 20.6.", "In a film that its substrate holds in the plane, the transverse coefficient e₃₁,f, which is the charge on its faces for a stretch in the plane, is up to 0.42 C/m² in size, with the film's normal along (x, y, z) = (0.40, 0.40, 0.82). With that normal, e₃₁,f is +0.42 C/m² for a stretch along (x, y, z) = (0.71, −0.71, 0.00), against +0.09 for one across that. Of the +0.42, +0.18 comes from the electrons with the atoms held, and +0.24 from the atoms' shifts, to which the vibration at 126 cm⁻¹ (42% Se, 32% La and 26% Ca, by kinetic energy) gives +0.13. The harvesting figure e₃₁,f²/ε is up to 0.92 GPa, with the normal along (x, y, z) = (0.42, 0.42, 0.80), where the film's relative permittivity is 21.3.", "In size, the largest longitudinal d is 6.3 pC/N, along (x, y, z) = (0.58, 0.58, 0.58). The largest voltage coefficient g of a plate with electrodes on its faces, which is d over the free crystal's permittivity, both along its normal, is 35.0 mV m/N, along (x, y, z) = (0.59, 0.59, 0.56). The largest shear coefficient of any cut is 12.0 pC/N in size, with the field along c, and the shear in the plane normal to the field. The crystal isn't polar, so an equal pressure on all sides gives no polarisation."]}, "run_times": {"this_property": ["r²SCAN+rVV10 finite-difference Γ-point phonons with their ground state (14 atoms, 45 k-points): 3.1 min on 16 vCPUs (Intel Xeon).", "r²SCAN DFPT permittivity and Born charges with their ground state (14 atoms, 45 k-points, further k-points of its own for the field's response): 37 s on 16 vCPUs (AMD EPYC).", "r²SCAN+rVV10 single point with Berry-phase polarisation, 5 runs (14 atoms, 4×4×4 k-mesh): 43 s to 1.8 min each on 4 vCPUs (Intel Xeon), summing to 5.9 min.", "Together these used 83 vCPU-minutes."]}}